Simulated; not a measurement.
{"formula": "Ba2Mn2O5", "space_group": "Pbam", "property": "infrared spectrum", "method": {"name": "r²SCAN+U (U = 1.7 eV on Mn), from the harmonic vibrations at Γ and the Born charges, with those charges from Berry phases, and with the electronic permittivity in HSE06", "program": "dft", "known_error": "In our tests of r²SCAN on 200 measured infrared and Raman lines of 41 crystals, half of the frequencies were within 1.6% and nine in ten within 7%, soft ones worst, but no intensity was compared with a measurement; none of those tests was on a magnet."}, "notes": ["In our tests HSE06's electronic permittivity was 5% below the measured one in MnO, and 7 to 25% below PBEsol+U's in four oxides.", "By symmetry, the optical modes are 8Ag + 8B1g + 4B2g + 4B3g, seen in Raman spectra alone; 4B1u + 9B2u + 9B3u, seen in infrared spectra alone; and 5Au, seen in neither.", "Only a few kinds of bond are examined in naming a mode's motion, so it may also stretch others.", "The lines are at their harmonic, transverse frequencies. Stability away from Γ wasn't calculated. Intensities are areas, averaged over directions and for a mole of the formula as it's written. A relative one has the largest as 100, and is null where symmetry forbids the line. Brackets give the direction of the field that is absorbed. Only the main shares of the kinetic energy are given.", "The remaining notes are on the crystal's structure and ground state.", "In our tests on oxides, the gap in r²SCAN with a U missed measured ones by 0.5 eV on average, and was about as often too wide as too narrow.", "r²SCAN+U can choose the wrong magnetic order, or give one to a crystal that really has none."], "caution": "Some of these results are doubtful; see the notes after them.", "structure": {"cell": {"a": 5.757, "b": 11.357, "c": 3.884}, "sites": [["Ba", "4g", 0.2431, 0.1316, 0], ["Mn", "4h", 0.2288, 0.872, 0.5], ["O", "2b", 0, 0, 0.5], ["O", "4g", 0.2373, 0.3887, 0], ["O", "4h", 0.0193, 0.2642, 0.5]], "relaxed_in": "r²SCAN+U (U = 1.7 eV on Mn)", "starting_structure": "a guess, made by putting other elements into another crystal's structure, and relaxing or resizing it with learned potentials"}, "values": {"infrared_active_lines": 22, "strongest_line_cm-1": 470, "its_intensity_km_per_mol": 1474, "total_intensity_km_per_mol": 8933, "highest_polar_longitudinal_frequency_cm-1": 678, "lines": [{"frequency_cm-1": 74, "symmetry": "Ag", "relative_intensity": null, "raman_active": true, "kinetic_energy": "Ba 76%, Mn 16%"}, {"frequency_cm-1": 82, "symmetry": "B2g", "relative_intensity": null, "raman_active": true, "kinetic_energy": "Ba 82%"}, {"frequency_cm-1": 94, "symmetry": "B2u (∥ b)", "relative_intensity": 0, "raman_active": false, "kinetic_energy": "Ba 84%"}, {"frequency_cm-1": 100, "symmetry": "Au", "relative_intensity": null, "raman_active": false, "kinetic_energy": "Ba 93%"}, {"frequency_cm-1": 106, "symmetry": "B3g", "relative_intensity": null, "raman_active": true, "kinetic_energy": "Ba 100%"}, {"frequency_cm-1": 110, "symmetry": "B1g", "relative_intensity": null, "raman_active": true, "kinetic_energy": "Ba 90%"}, {"frequency_cm-1": 111, "symmetry": "Ag", "relative_intensity": null, "raman_active": true, "kinetic_energy": "Ba 89%"}, {"frequency_cm-1": 125, "symmetry": "B1g", "relative_intensity": null, "raman_active": true, "kinetic_energy": "Ba 97%"}, {"frequency_cm-1": 125, "symmetry": "B3u (∥ a)", "relative_intensity": 0, "raman_active": false, "kinetic_energy": "Ba 97%"}, {"frequency_cm-1": 153, "symmetry": "B3u (∥ a)", "relative_intensity": 21, "raman_active": false, "kinetic_energy": "Ba 39%, Mn 31%, O 30%"}, {"frequency_cm-1": 165, "symmetry": "B2u (∥ b)", "relative_intensity": 18, "raman_active": false, "kinetic_energy": "Ba 40%, Mn 34%, O 26%"}, {"frequency_cm-1": 170, "symmetry": "B1u (∥ c)", "relative_intensity": 7, "raman_active": false, "kinetic_energy": "Mn 41%, Ba 40%, O 18%"}, {"frequency_cm-1": 171, "symmetry": "Au", "relative_intensity": null, "raman_active": false, "kinetic_energy": "Mn 65%, O 27%"}, {"frequency_cm-1": 178, "symmetry": "Ag", "relative_intensity": null, "raman_active": true, "kinetic_energy": "Mn 40%, O 38%, Ba 22%"}, {"frequency_cm-1": 180, "symmetry": "B2g", "relative_intensity": null, "raman_active": true, "kinetic_energy": "Mn 59%, O 23%, Ba 18%"}, {"frequency_cm-1": 183, "symmetry": "B1g", "relative_intensity": null, "raman_active": true, "kinetic_energy": "Mn 66%, O 32%"}, {"frequency_cm-1": 199, "symmetry": "B2u (∥ b)", "relative_intensity": 0, "raman_active": false, "kinetic_energy": "O 55%, Mn 32%"}, {"frequency_cm-1": 203, "symmetry": "B3g", "relative_intensity": null, "raman_active": true, "kinetic_energy": "Mn 81%, O 19%"}, {"frequency_cm-1": 215, "symmetry": "B3u (∥ a)", "relative_intensity": 0, "raman_active": false, "kinetic_energy": "O 69%, Mn 29%"}, {"frequency_cm-1": 218, "symmetry": "B2u (∥ b)", "relative_intensity": 0, "raman_active": false, "kinetic_energy": "O 91%"}, {"frequency_cm-1": 219, "symmetry": "B3u (∥ a)", "relative_intensity": 0, "raman_active": false, "kinetic_energy": "O 57%, Mn 43%"}, {"frequency_cm-1": 226, "symmetry": "Ag", "relative_intensity": null, "raman_active": true, "kinetic_energy": "O 96%"}, {"frequency_cm-1": 234, "symmetry": "B1g", "relative_intensity": null, "raman_active": true, "kinetic_energy": "O 62%, Mn 34%"}, {"frequency_cm-1": 240, "symmetry": "B3u (∥ a)", "relative_intensity": 0, "raman_active": false, "kinetic_energy": "O 92%"}, {"frequency_cm-1": 251, "symmetry": "Ag", "relative_intensity": null, "raman_active": true, "kinetic_energy": "O 50%, Mn 42%"}, {"frequency_cm-1": 300, "symmetry": "B1g", "relative_intensity": null, "raman_active": true, "kinetic_energy": "O 66%, Mn 32%"}, {"frequency_cm-1": 307, "symmetry": "Ag", "relative_intensity": null, "raman_active": true, "kinetic_energy": "O 58%, Mn 42%"}, {"frequency_cm-1": 317, "symmetry": "B2u (∥ b)", "relative_intensity": 70, "raman_active": false, "kinetic_energy": "O 61%, Mn 38%"}, {"frequency_cm-1": 325, "symmetry": "Au", "relative_intensity": null, "raman_active": false, "kinetic_energy": "O 77%, Mn 23%"}, {"frequency_cm-1": 326, "symmetry": "B3u (∥ a)", "relative_intensity": 67, "raman_active": false, "kinetic_energy": "O 67%, Mn 33%"}, {"frequency_cm-1": 328, "symmetry": "B1u (∥ c)", "relative_intensity": 83, "raman_active": false, "kinetic_energy": "O 82%, Mn 18%"}, {"frequency_cm-1": 339, "symmetry": "B3g", "relative_intensity": null, "raman_active": true, "kinetic_energy": "O 89%"}, {"frequency_cm-1": 341, "symmetry": "Au", "relative_intensity": null, "raman_active": false, "kinetic_energy": "O 98%"}, {"frequency_cm-1": 348, "symmetry": "B2g", "relative_intensity": null, "raman_active": true, "kinetic_energy": "O 75%, Mn 24%"}, {"frequency_cm-1": 348, "symmetry": "B1u (∥ c)", "relative_intensity": 65, "raman_active": false, "kinetic_energy": "O 86%"}, {"frequency_cm-1": 351, "symmetry": "B2u (∥ b)", "relative_intensity": 15, "raman_active": false, "kinetic_energy": "O 56%, Mn 43%"}, {"frequency_cm-1": 370, "symmetry": "B1g", "relative_intensity": null, "raman_active": true, "kinetic_energy": "O 68%, Mn 30%"}, {"frequency_cm-1": 377, "symmetry": "Ag", "relative_intensity": null, "raman_active": true, "kinetic_energy": "O 65%, Mn 34%"}, {"frequency_cm-1": 388, "symmetry": "B2u (∥ b)", "relative_intensity": 7, "raman_active": false, "kinetic_energy": "O 99%"}, {"frequency_cm-1": 407, "symmetry": "B3u (∥ a)", "relative_intensity": 4, "raman_active": false, "kinetic_energy": "O 86%"}, {"frequency_cm-1": 430, "symmetry": "B1g", "relative_intensity": null, "raman_active": true, "kinetic_energy": "O 82%, Mn 17%"}, {"frequency_cm-1": 440, "symmetry": "B3g", "relative_intensity": null, "raman_active": true, "kinetic_energy": "O 92%", "motion": "stretches Mn–O"}, {"frequency_cm-1": 456, "symmetry": "B2g", "relative_intensity": null, "raman_active": true, "kinetic_energy": "O 94%", "motion": "stretches Mn–O"}, {"frequency_cm-1": 459, "symmetry": "Au", "relative_intensity": null, "raman_active": false, "kinetic_energy": "O 95%", "motion": "stretches Mn–O"}, {"frequency_cm-1": 470, "symmetry": "B1u (∥ c)", "relative_intensity": 100, "raman_active": false, "kinetic_energy": "O 96%", "motion": "stretches Mn–O"}, {"frequency_cm-1": 501, "symmetry": "B2u (∥ b)", "relative_intensity": 78, "raman_active": false, "kinetic_energy": "O 91%", "motion": "stretches Mn–O"}, {"frequency_cm-1": 501, "symmetry": "B3u (∥ a)", "relative_intensity": 24, "raman_active": false, "kinetic_energy": "O 91%", "motion": "stretches Mn–O"}, {"frequency_cm-1": 507, "symmetry": "Ag", "relative_intensity": null, "raman_active": true, "kinetic_energy": "O 83%, Mn 17%", "motion": "stretches Mn–O"}, {"frequency_cm-1": 574, "symmetry": "B2u (∥ b)", "relative_intensity": 0, "raman_active": false, "kinetic_energy": "O 99%", "motion": "stretches Mn–O"}, {"frequency_cm-1": 583, "symmetry": "B1g", "relative_intensity": null, "raman_active": true, "kinetic_energy": "O 88%", "motion": "stretches Mn–O"}, {"frequency_cm-1": 608, "symmetry": "B3u (∥ a)", "relative_intensity": 42, "raman_active": false, "kinetic_energy": "O 89%", "motion": "stretches Mn–O"}]}, "ground_state": {"method": "r²SCAN+U", "program": "dft", "energy_above_hull_meV_per_atom": 22, "magnetic_order": "antiferromagnetic"}, "notes_on_the_results": {"notes": ["The second strongest line, at 328 cm⁻¹, is 83% as strong as the strongest, so a small error could make them change places.", "The Born charges, as means over directions and each element's atoms, are 2.75 for Ba, 3.53 for Mn and −2.52 for O. A line's dipole needn't follow from the mean Born charges, since their principal values run from 1.68 to 4.58 for Mn and from −5.36 to −1.55 for O.", "The remaining notes are on the crystal's structure and ground state.", "The crystal lies 22 meV per atom above another structure of this formula, one from our own calculations in space group Ama2.", "In rougher runs, whose k-points may differ, another magnetic order lies only 1.4 meV per Mn below the one that is given, and has a gap in r²SCAN+U that is about 1.0 eV narrower."]}, "run_times": {"this_property": ["r²SCAN+U finite-difference Γ-point phonons with their ground state (36 atoms, 36 k-points, spin-polarised): 4.3 min on 16 vCPUs (AMD EPYC).", "r²SCAN+U single point with Berry-phase polarisation, 19 runs (36 atoms, 60 k-points, spin-polarised): 16 s to 1.7 min each on 16 vCPUs (AMD EPYC), summing to 22 min.", "HSE06 single point (36 atoms, 12 k-points, spin-polarised): 8.5 min on 16 vCPUs (AMD EPYC).", "HSE06 DFPT permittivity and Born charges with their ground state (36 atoms, 12 k-points, spin-polarised): 59 min on 32 vCPUs (AMD EPYC).", "Together these used 40 vCPU-hours."]}}